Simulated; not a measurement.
{"material": "amorphous Si₇₇Mg₂₃ oxynitride with 43% N", "family": "silicate glasses and oxynitrides", "design": {"base": "Si", "second": "Mg", "second_percent": 23, "third": null, "third_percent": 0, "fourth": null, "fourth_percent": 0, "nitrogen": 43}, "nominal_atomic_percent": {"Mg": 9.36, "N": 25.5, "O": 33.8, "Si": 31.34}, "method": "The learned potential PET-MAD-S 1.6 cooled 6 melts of about 102 atoms (starting temperature 3700 to 4200 K) at 82 to 92 K/ps, with its pressure corrected to DFT's, to 45% of their starting temperature, and then to 300 K in a few ps. r²SCAN+rVV10 then relaxed each glass's atoms and volume at 0 K. Springs kept the hot anions from pairing. So fast a quench leaves more disorder than a real glass has, and the composition may really crystallise or unmix. VASP then calculated the cells in r²SCAN+rVV10 at one k-point, without spin. A cell counts as relaxed if no force is over 0.15 eV/Å. A learned potential proposes how the ions follow a strain or a field, and directions in which it slides are pinned. That can leave one cell's modulus a fifth too high. The moduli are Voigt's averages, an upper bound. Neighbours are counted within 1.32 times the cation's usual distance to its three nearest anions, and their means are over the cations. The mean bond length averages each kind of bond's median. The formation energy is from the elements' crystals and molecules, whose runs had their own cutoff and k-meshes, with no correction. The electrons' responses are plain r²SCAN's. The spectrum is of independent electrons on a finer mesh, with the empty bands raised by HSE06's shift. Tauc's line is fitted where α is 30,000 to 200,000 per cm, and no gap is given where it ends well below the cells' lowest transitions. The index is at 633 nm, from ε∞ in a finite field, with that spectrum's dispersion.", "check_against_measurements": {"summary": "Against measurements on dense films and bulk glasses of oxides and oxynitrides, this method's mean error, and its root-mean-square error in a change, were: density 1% low and 5% (45 cases); Young's modulus 18% low and 21% (29 cases); index 1% high and 3% (34 cases); dielectric constant κ 3% low and 37% (76 cases); Tauc gap 13% low and 23% (31 cases, and 1 with no value). Over amorphous materials of all sorts, they were 1% high and 2% for 50 bond lengths, and 1% high and 13% for 53 coordination numbers. No formation energy or thermal conductivity was compared.", "properties": {"density": {"bar": "met", "least_change_taken_as_resolved": "12%"}, "Young's modulus": {"bar": "missed, with an error in a change of 21% (23% among films), against a bar of 11% and 64% for predicting no change", "least_change_taken_as_resolved": "26%"}, "refractive index": {"bar": "missed, with an error in a change of 4.1% among films, against a bar of 3.5% and 19% for predicting no change", "least_change_taken_as_resolved": "7%"}, "dielectric constant κ": {"bar": "missed, with an error in a change of 37% (45% among films), against a bar of 15% and 90% for predicting no change", "least_change_taken_as_resolved": "57%"}, "Tauc gap": {"bar": "missed, with an error in a change of 23%, against a bar of 9% and 39% for predicting no change", "least_change_taken_as_resolved": "26%"}, "mean bond length": {"bar": "missed, with an error in a change of 2.7% among films, against a bar of 2% and 22% for predicting no change", "least_change_taken_as_resolved": "4%"}, "mean coordination number": {"bar": "missed, with an error in a change of 13% (15% among films), against a bar of 10% and 69% for predicting no change", "least_change_taken_as_resolved": "17%"}}}, "density_g_per_cm3": {"mean": 2.851, "standard_error": 0.02, "cells": 6}, "youngs_modulus_gpa": {"mean": 147.142, "standard_error": 3.392, "cells": 6}, "refractive_index": {"mean": 1.772, "standard_error": 0.008, "cells": 4}, "static_dielectric_constant": {"mean": 7.648, "standard_error": 0.231, "cells": 4}, "tauc_gap_ev": {"mean": 5.28, "standard_error": 0.051, "cells": 4}, "mean_coordination": {"mean": 4.137, "standard_error": 0.033, "cells": 6}, "mean_bond_length_angstrom": {"mean": 1.785, "standard_error": 0.005, "cells": 6}, "formation_energy_ev_per_atom": {"mean": -2.098, "standard_error": 0.008, "cells": 6}, "reuss_lower_bound_on_youngs_modulus_gpa": 140.393, "neighbours": {"Mg": {"N": {"number": 2.053, "median_distance_angstrom": 2.143}, "O": {"number": 2.544, "median_distance_angstrom": 2.05}}, "N": {"Mg": {"number": 0.75, "median_distance_angstrom": 2.143}, "Si": {"number": 2.526, "median_distance_angstrom": 1.717}}, "O": {"Mg": {"number": 0.7, "median_distance_angstrom": 2.05}, "Si": {"number": 1.807, "median_distance_angstrom": 1.642}}, "Si": {"N": {"number": 2.052, "median_distance_angstrom": 1.717}, "O": {"number": 1.948, "median_distance_angstrom": 1.642}}}, "spectrum": {"note": "Near and below the gap it includes the defect states that so fast a quench leaves.", "photon_energy_ev": [4.3, 4.8, 5.3, 5.8, 6.3, 6.8, 7.3, 7.8, 8.3], "epsilon_2": [0.003, 0.014, 0.055, 0.126, 0.344, 0.602, 1.048, 1.504, 1.962]}, "notes_on_the_results": {"remarks": ["HSE06's highest filled and lowest empty levels at Γ, which may be a defect's, lie 4.02, 4.62, 4.36, 4.30 eV apart in the cells. It puts the six levels on each side of the gap 0.95 eV further apart, on average, than r²SCAN does.", "Tauc's line is fitted to the cells' mean r²SCAN spectrum of independent electrons, raised by that much, where α is 30,000 to 200,000 cm⁻¹. α first reaches 10,000 cm⁻¹ at 5.40 eV and 100,000 cm⁻¹ at 6.85 eV.", "The cells' own indices are 1.784, 1.759, 1.786, 1.759, and those cells' mean density is 2.852 g/cm³."]}, "run_times": ["melt and quench on the learned potential PET-MAD-S 1.6 (with VASP's single points, to correct its pressure), 6 runs (101 to 103 atoms): 4,157 to 6,533 s each on 4 vCPUs (AMD EPYC, Intel Xeon).", "r²SCAN+rVV10 relaxation in VASP, 6 runs (101 to 103 atoms): 209 to 310 s each on 16 vCPUs (AMD EPYC, Intel Xeon).", "r²SCAN response to a field in VASP, 4 runs (101 to 103 atoms): 407 to 1,115 s each on 16 vCPUs (AMD EPYC, Intel Xeon).", "r²SCAN+rVV10 force constants in VASP, 4 runs (101 to 103 atoms): 454 to 804 s each on 16 vCPUs (AMD EPYC, Intel Xeon).", "r²SCAN+rVV10 elastic constants in VASP, 6 runs (101 to 103 atoms): 683 to 1,232 s each on 16 vCPUs (AMD EPYC, Intel Xeon).", "HSE06 levels in VASP, 4 runs (101 to 103 atoms): 119 to 197 s each on 16 vCPUs (AMD EPYC).", "r²SCAN optical spectrum in VASP, 4 runs (101 to 103 atoms): 528 to 727 s each on 16 vCPUs (AMD EPYC)."]}